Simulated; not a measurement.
{"formula": "Sb5Se5S2", "space_group": "C2/m", "property": "electric field gradients and quadrupole couplings", "method": {"name": "r²SCAN+rVV10", "program": "dft", "known_error": "In our tests on 74 crystals, 83 quadrupole couplings of various elements lay typically 10% from the measured ones, and within 25% four times in five, though small ones can be far off."}, "notes": ["The gradients are for atoms at rest. Vzz is the tensor's principal value of largest size. A coupling is the size of eQVzz/h, for the isotope's tabulated quadrupole moment Q (Stone, IAEA, INDC(NDS)-0833, 2021). A site's number counts its element's sites in the structure's order.", "Spin–orbit coupling is left out, which can move the gradients at and beside Sb. In our tests it moved some heavy elements' by next to nothing, and Bi's in Bi₂Se₃ by over half."], "caution": "Some of these results are doubtful; see the notes after them.", "values": {"sites": {"Sb1": {"Vzz_1e21_V_per_m2": 8.26, "asymmetry": 0.45, "Vzz_axis": "towards a neighbouring S", "isotope": "121Sb", "quadrupole_coupling_size_MHz": 108, "highest_NQR_line_MHz": 31.4}, "Sb2": {"Vzz_1e21_V_per_m2": 3.29, "asymmetry": 0.68, "Vzz_axis": "along b", "isotope": "121Sb", "quadrupole_coupling_size_MHz": 43.2, "highest_NQR_line_MHz": 12.1}, "Sb3": {"Vzz_1e21_V_per_m2": -20.4, "asymmetry": 0.56, "Vzz_axis": "at 58° to its shortest bond (to S)", "isotope": "121Sb", "quadrupole_coupling_size_MHz": 268, "highest_NQR_line_MHz": 76.1}, "Se1": {"Vzz_1e21_V_per_m2": -30.9, "asymmetry": 0.13}, "Se2": {"Vzz_1e21_V_per_m2": 7.95, "asymmetry": 0.54}, "Se3": {"Vzz_1e21_V_per_m2": 8.91, "asymmetry": 0.07}, "S": {"Vzz_1e21_V_per_m2": 7.76, "asymmetry": 0.34, "isotope": "33S", "quadrupole_coupling_size_MHz": 13.0, "highest_NQR_line_MHz": 6.63}}}, "structure": {"cell": {"a": 13.271, "b": 4.193, "c": 12.095, "beta": 105.47}, "sites": [["Sb", "2a", 0, 0, 0], ["Sb", "4i", 0.1241, 0, 0.4392], ["Sb", "4i", 0.3394, 0, 0.1678], ["Se", "2d", 0, 0.5, 0.5], ["Se", "4i", 0.2639, 0, 0.6423], ["Se", "4i", 0.3443, 0, 0.948], ["S", "4i", 0.0387, 0, 0.7917]], "relaxed_in": "r²SCAN+rVV10", "starting_structure": "a calculated one from the Alexandria database"}, "ground_state": {"method": "r²SCAN+rVV10", "program": "dft", "energy_above_hull_meV_per_atom": 87, "magnetic_order": "none"}, "notes_on_the_results": {"notes": ["At Sb1, a coarser mesh of k-points changes the gradient by 10%.", "At Sb2, a coarser mesh of k-points changes the gradient by 13%.", "By Löwdin's projections, Sb1's p orbital along the axis of Vzz holds 0.75 electrons, and the two across it 0.85 each on average; Sb2's p orbital along the axis of Vzz holds 0.82 electrons, and the two across it 0.82 each on average; Sb3's p orbital along the axis of Vzz holds 0.98 electrons, and the two across it 0.77 each on average. These counts move charge from anions to cations, so they compare only between sites with like neighbours, and to about 0.03 electron. In our tests such counts followed large changes of a gradient, but not always those of about 10%.", "At Se1, Se2, Se3 and S, a coarser mesh of k-points may change the gradient by up to a quarter, or by 0.04 × 10²¹ V/m² where it is small."]}, "run_times": {"this_property": ["r²SCAN+rVV10 single point with electric field gradients, 2 runs (12 atoms): 21 s (288 k-points) and 22 s (675 k-points) on 16 vCPUs (AMD EPYC).", "r²SCAN+rVV10 single point (12 atoms, 288 k-points): 26 s on 16 vCPUs (AMD EPYC).", "Together these used 18 vCPU-minutes."]}}